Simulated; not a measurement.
{"formula": "C5H6MnN2O6", "space_group": "P2_1/c", "property": "electric field gradients and quadrupole couplings", "method": {"name": "r²SCAN+U+rVV10 (U = 1.7 eV on Mn)", "program": "dft", "known_error": "In our tests on 74 crystals, none a known magnet or with a U, 83 quadrupole couplings lay typically 10% from the measured ones, but small ones can be far off, and in four salts with nearly degenerate d orbitals Fe's Mössbauer splittings were mostly 1.6 to 3 times too large."}, "notes": ["The gradients are for atoms at rest. Vzz is the tensor's principal value of largest size. A coupling is the size of eQVzz/h, for the isotope's tabulated quadrupole moment Q (Stone, IAEA, INDC(NDS)-0833, 2021). A site's number counts its element's sites in the structure's order.", "The gradients are those of the magnetic state, whose order, uneven filling of the orbitals or slight distortion can give a site a gradient or an asymmetry that the structure's symmetry forbids. Where it makes a site's atoms differ, the largest is given. An NQR line leaves out the hyperfine field of that order, which would split it.", "Our tests had no ²H, and no ¹⁴N in a molecule. Where water or a CH₃, NH₃ or NH₄ group turns, a measured coupling is an average, and can be far smaller.", "The remaining notes are on the crystal's structure and ground state.", "In our tests on oxides of divalent Mn or Ni, the gap in r²SCAN with a U was mostly too narrow, by up to 1.8 eV.", "r²SCAN+U+rVV10 can choose the wrong magnetic order, or give one to a crystal that really has none."], "caution": "Some of these results are doubtful; see the notes after them.", "structure": {"cell": {"a": 6.304, "b": 6.07, "c": 19.843, "beta": 91.52}, "sites": [["Mn", "4e", 0.0769, 0.1604, 0.2993], ["C", "4e", 0.1014, 0.6482, 0.3473], ["C", "4e", 0.1763, 0.5136, 0.4052], ["C", "4e", 0.2167, 0.5611, 0.4733], ["C", "4e", 0.2853, 0.1372, 1.001], ["C", "4e", 0.3473, 0.21, 0.0701], ["O", "4e", 0.0514, 0.5393, 0.2941], ["O", "4e", 0.0939, 0.6476, 0.8533], ["O", "4e", 0.2572, 0.6809, 0.1683], ["O", "4e", 0.3369, 0.0733, 0.1174], ["O", "4e", 0.3731, 0.1782, 0.2488], ["O", "4e", 0.4036, 0.0917, 0.5759], ["N", "4e", 0.2185, 0.1988, 0.8923], ["N", "4e", 0.2826, 0.2137, 0.4503], ["H", "4e", 0.1966, 0.7151, 0.4995], ["H", "4e", 0.2846, 0.6813, 0.6437], ["H", "4e", 0.3068, 0.5623, 0.1381], ["H", "4e", 0.3518, 0.0613, 0.4508], ["H", "4e", 0.3832, 0.1483, 0.2002], ["H", "4e", 0.5138, 0.1743, 0.2707]], "relaxed_in": "r²SCAN+U+rVV10 (U = 1.7 eV on Mn)", "starting_structure": "a measured one from the Crystallography Open Database"}, "values": {"sites": {"Mn": {"Vzz_1e21_V_per_m2": 3.52, "asymmetry": 0.47, "Vzz_axis": "at 87° to its shortest bond (to O)", "isotope": "55Mn", "quadrupole_coupling_size_MHz": 28.0, "highest_NQR_line_MHz": 8.09}, "C1": {"Vzz_1e21_V_per_m2": 3.5, "asymmetry": 0.43}, "C2": {"Vzz_1e21_V_per_m2": -1.5, "asymmetry": 0.52}, "C3": {"Vzz_1e21_V_per_m2": 1.8, "asymmetry": 0.28}, "C4": {"Vzz_1e21_V_per_m2": -2.19, "asymmetry": 0.16}, "C5": {"Vzz_1e21_V_per_m2": 3.41, "asymmetry": 0.11}, "O1": {"Vzz_1e21_V_per_m2": 11.0, "asymmetry": 0.75, "isotope": "17O", "quadrupole_coupling_size_MHz": 6.82, "highest_NQR_line_MHz": 1.88}, "O2": {"Vzz_1e21_V_per_m2": -13.0, "asymmetry": 0.58, "isotope": "17O", "quadrupole_coupling_size_MHz": 8.02, "highest_NQR_line_MHz": 2.27}, "O3": {"Vzz_1e21_V_per_m2": -11.0, "asymmetry": 0.84, "isotope": "17O", "quadrupole_coupling_size_MHz": 6.84, "highest_NQR_line_MHz": 1.86}, "O4": {"Vzz_1e21_V_per_m2": -12.1, "asymmetry": 0.68, "isotope": "17O", "quadrupole_coupling_size_MHz": 7.48, "highest_NQR_line_MHz": 2.08}, "O5": {"Vzz_1e21_V_per_m2": -14.1, "asymmetry": 0.68, "isotope": "17O", "quadrupole_coupling_size_MHz": 8.73, "highest_NQR_line_MHz": 2.44}, "O6": {"Vzz_1e21_V_per_m2": -13.1, "asymmetry": 0.54, "isotope": "17O", "quadrupole_coupling_size_MHz": 8.1, "highest_NQR_line_MHz": 2.31}, "N1": {"Vzz_1e21_V_per_m2": -7.46, "asymmetry": 0.86, "isotope": "14N", "quadrupole_coupling_size_MHz": 3.69, "highest_NQR_line_MHz": 3.55}, "N2": {"Vzz_1e21_V_per_m2": 5.26, "asymmetry": 0.79, "isotope": "14N", "quadrupole_coupling_size_MHz": 2.6, "highest_NQR_line_MHz": 2.47}, "H1": {"Vzz_1e21_V_per_m2": 2.97, "asymmetry": 0.04, "isotope": "2H", "quadrupole_coupling_size_MHz": 0.205, "highest_NQR_line_MHz": 0.156}, "H2": {"Vzz_1e21_V_per_m2": 3.16, "asymmetry": 0.11, "isotope": "2H", "quadrupole_coupling_size_MHz": 0.218, "highest_NQR_line_MHz": 0.17}, "H3": {"Vzz_1e21_V_per_m2": 3.0, "asymmetry": 0.12, "isotope": "2H", "quadrupole_coupling_size_MHz": 0.207, "highest_NQR_line_MHz": 0.161}, "H4": {"Vzz_1e21_V_per_m2": 3.05, "asymmetry": 0.15, "isotope": "2H", "quadrupole_coupling_size_MHz": 0.211, "highest_NQR_line_MHz": 0.166}, "H5": {"Vzz_1e21_V_per_m2": 3.18, "asymmetry": 0.14, "isotope": "2H", "quadrupole_coupling_size_MHz": 0.22, "highest_NQR_line_MHz": 0.172}, "H6": {"Vzz_1e21_V_per_m2": 3.56, "asymmetry": 0.13, "isotope": "2H", "quadrupole_coupling_size_MHz": 0.246, "highest_NQR_line_MHz": 0.193}}}, "ground_state": {"method": "r²SCAN+U+rVV10", "program": "dft", "energy_above_hull_meV_per_atom": 146, "magnetic_order": "antiferromagnetic"}, "notes_on_the_results": {"notes": ["By Löwdin's projections, Mn's d orbitals hold 5.19 electrons, and dxy + dx²−y² − (dxz + dyz)/2 − dz² is +0.01, with z along the axis of Vzz. These counts move charge from anions to cations, so they compare only between sites with like neighbours, and to about 0.03 electron. A positive imbalance makes Vzz more positive, but uneven p orbitals, which aren't counted, often outweigh it.", "Where the asymmetry is near 1, Vzz's sign and axis say little."]}, "run_times": {"this_property": ["r²SCAN+U+rVV10 single point with electric field gradients (80 atoms, 50 k-points, spin-polarised): 3.2 min on 16 vCPUs (AMD EPYC).", "r²SCAN+U+rVV10 single point (80 atoms, 50 k-points, spin-polarised): 4.0 min on 16 vCPUs (AMD EPYC).", "Together these used 1.9 vCPU-hours."]}}